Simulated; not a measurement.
{"formula": "ScRh3C", "space_group": "Pm-3m", "property": "electric field gradients and quadrupole couplings", "method": {"name": "r²SCAN", "program": "dft", "known_error": "In our tests on 74 crystals, 83 quadrupole couplings of various elements lay typically 10% from the measured ones, and within 25% four times in five, though small ones can be far off."}, "notes": ["The gradients are for atoms at rest. Vzz is the tensor's principal value of largest size."], "caution": "Some of these results are doubtful; see the notes after them.", "values": {"sites": {"Sc": {"Vzz_1e21_V_per_m2": 0.0}, "Rh": {"Vzz_1e21_V_per_m2": 0.38, "asymmetry": 0.0, "Vzz_axis": "along ⟨100⟩ (towards a neighbouring C)"}, "C": {"Vzz_1e21_V_per_m2": 0.0}}}, "structure": {"cell": {"a": 4.069}, "sites": [["Sc", "1a", 0, 0, 0], ["Rh", "3c", 0, 0.5, 0.5], ["C", "1b", 0.5, 0.5, 0.5]], "relaxed_in": "r²SCAN", "starting_structure": "a calculated one from the Materials Project"}, "ground_state": {"method": "r²SCAN", "program": "dft", "energy_above_hull_meV_per_atom": 75, "magnetic_order": "none"}, "notes_on_the_results": {"notes": ["At Rh, a coarser mesh of k-points changes the gradient by 7%.", "By Löwdin's projections, Rh's d orbitals hold 8.29 electrons, and dxy + dx²−y² − (dxz + dyz)/2 − dz² is +0.53, with z along the axis of Vzz. These counts move charge from anions to cations, so they compare only between sites with like neighbours, and to about 0.03 electron. A positive imbalance makes Vzz more positive, but uneven p orbitals, which aren't counted, often outweigh it."]}, "run_times": {"this_property": ["r²SCAN single point with electric field gradients, 2 runs (5 atoms): 8 s (2,916 k-points) and 11 s (5,488 k-points) on 4 vCPUs (Intel Xeon).", "r²SCAN single point (5 atoms, 1,372 k-points): 3 s on 4 vCPUs (AMD EPYC).", "Together these used 88 vCPU-seconds."]}}